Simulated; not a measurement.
{"formula": "CdSeO4", "space_group": "Pmn2_1", "property": "refractive index and optical absorption", "method": {"name": "r²SCAN by independent particles, moved to HSE06's gap, without excitons, local fields, phonons or spin–orbit coupling", "program": "dft", "known_error": "In our tests on 54 crystals with direct gaps over 1.2 eV, it missed the refractive index measured below the gap by 3% on average, while Abbe numbers were about a quarter too high, and absorption near the edge was often only half the measured."}, "notes": ["The remaining notes are on the crystal's structure and ground state.", "The gap in r²SCAN is typically 20 to 30% too narrow, by our tests."], "values": {"refractive_index_at_long_wavelengths": 1.81, "electronic_permittivity": 3.29, "refractive_index_at_589_nm": 1.84, "refractive_index_at_589_nm_by_polarisation": {"along a": 1.82, "along b": 1.85, "along c": 1.86}, "birefringence_at_long_wavelengths": 0.035, "birefringence_at_589_nm": 0.036, "abbe_number": 42, "onset_of_direct_absorption_at_1_per_μm_eV": 4.74, "onset_above_band_gap_eV": 0.53, "onset_of_direct_absorption_at_10_per_μm_eV": 5.58, "direct_absorption_at_589_nm_per_μm": 0, "efficiency_of_an_ideal_solar_cell_0.5_μm_thick_by_direct_absorption_percent": 0.0}, "structure": {"cell": {"a": 6.602, "b": 4.948, "c": 4.968}, "sites": [["Cd", "2a", 0, 0.1024, 0], ["Se", "2a", 0, 0.653, 0.4604], ["O", "2a", 0, 0.3308, 0.3901], ["O", "2a", 0, 0.6895, 0.7883], ["O", "4b", 0.1958, 0.8082, 0.3179]], "relaxed_in": "r²SCAN", "starting_structure": "a calculated one from the Materials Cloud three-dimensional crystals database, as copied in the data set Massive Atomic Diversity"}, "ground_state": {"method": "r²SCAN", "program": "dft", "energy_above_hull_meV_per_atom": 8, "magnetic_order": "none"}, "notes_on_the_results": {"notes": ["Every transition is moved up by 1.21 eV, which makes the least direct gap 4.35 eV, as in HSE06. The band gap in HSE06 is 4.22 eV, and without phonons nothing is absorbed between the two.", "The transition across r²SCAN's least direct gap, at Γ, is forbidden or nearly so: its Kane energy 2|p|²/m is under 0.01 eV. The first transition at that point whose mean Kane energy is 1 eV or more lies 0.27 eV higher.", "Direct absorption that is under 1 per μm, but can still matter in a thick piece, begins at the least direct gap of 4.35 eV.", "Some polarisation reaches 1 per μm at 4.64 eV, and at 4.84 eV all of them do, a spread of 0.19 eV. By axis, it is first reached at 4.84 eV along a, 4.64 eV along b and 4.76 eV along c.", "Up to 11 eV, the mean ε₂, smoothed, has peaks of 3.6 at 8.1 eV and 3.9 at 10.1 eV.", "The onsets share the error of HSE06's gap. In our tests on crystals other than halides to which it gave 4 to 6 eV, HSE06 missed 14 measured band gaps by 0.4 eV on average, nearly always too narrow, and 28 edges of absorption by as much, either way.", "The remaining notes are on the crystal's structure and ground state.", "The crystal lies 8 meV per atom above another structure of this formula, one from the Materials Project in space group Cmcm."]}, "run_times": {"this_property": ["HSE06 single point with band energies (12 atoms, 64 k-points, bands at 1 k-point): 42 s on 16 vCPUs (AMD EPYC).", "r²SCAN single point with independent-particle optics, 2 runs (12 atoms, 96 k-points): 26 s (1 k-point for the optics, 20 empty bands) and 3.1 min (36 empty bands) on 4 vCPUs (AMD EPYC).", "Together these used 25 vCPU-minutes."]}}